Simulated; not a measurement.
{"formula": "Sr2Rh4Sn3Ge", "space_group": "P-4m2", "property": "Mössbauer parameters", "of": {"nucleus": "119Sn"}, "method": {"name": "r²SCAN", "program": "dft", "known_error": "In our tests its isomer shifts missed 27 measured ones by 0.12 mm/s on average, and its splittings were typically a quarter off, and too large for tin(II)."}, "notes": ["The parameters are for atoms at rest. Velocities are for the γ ray of 23.87 keV. The splitting has the sign of eQVzz, for the excited level's tabulated quadrupole moment Q of −132 mb (Stone, IAEA, INDC(NDS)-0833, 2021). A site's number counts its element's sites in the structure's order.", "The isomer shift is against CaSnO₃ or SnO₂, from the density at the nucleus by a straight line that is fitted to the measured shifts of 27 sites. How well it ranks similar crystals hasn't been tested.", "Spin–orbit coupling is left out, which can move the gradients at and beside Sn. In our tests it moved some heavy elements' by next to nothing, and Bi's in Bi₂Se₃ by over half."], "values": {"sites": {"Sn1": {"isomer_shift_mm_per_s": 1.78, "quadrupole_splitting_mm_per_s": 0.73, "Vzz_1e21_V_per_m2": -8.8, "asymmetry": 0, "Vzz_axis": "along c"}, "Sn2": {"isomer_shift_mm_per_s": 1.73, "quadrupole_splitting_mm_per_s": 0.5, "Vzz_1e21_V_per_m2": -5.98, "asymmetry": 0.06, "Vzz_axis": "along c (towards a neighbouring Rh)"}}, "mean_isomer_shift_mm_per_s": 1.74}, "structure": {"cell": {"a": 4.492, "c": 10.614}, "sites": [["Sr", "2g", 0, 0.5, 0.2517], ["Rh", "1a", 0, 0, 0], ["Rh", "1b", 0.5, 0.5, 0], ["Rh", "2g", 0, 0.5, 0.621], ["Sn", "1c", 0.5, 0.5, 0.5], ["Sn", "2g", 0, 0.5, 0.8715], ["Ge", "1d", 0, 0, 0.5]], "relaxed_in": "r²SCAN", "starting_structure": "a calculated one from the Alexandria database"}, "ground_state": {"method": "r²SCAN", "program": "dft", "energy_above_hull_meV_per_atom": 56, "magnetic_order": "none"}, "notes_on_the_results": {"notes": ["By Löwdin's projections, Sn1's valence shell holds 1.30 s and 2.57 p electrons, of which the p orbital along the axis of Vzz holds 0.97 electrons, and the two across it 0.80 each on average; Sn2's valence shell holds 1.31 s and 2.73 p electrons, of which the p orbital along the axis of Vzz holds 0.94 electrons, and the two across it 0.89 each on average. These counts move charge from anions to cations, so they compare only between sites with like neighbours, and to about 0.03 electron. In our tests an imbalance of under 0.2 electron followed the gradient poorly. In a few test crystals an s electron was worth about +3.6 mm/s of shift, and a p electron −0.4."]}, "run_times": {"this_property": ["r²SCAN single point with electric field gradients (10 atoms, 1,960 k-points): 17 s on 16 vCPUs (AMD EPYC).", "r²SCAN single point with electric field gradients (10 atoms, 864 k-points): 40 s on 4 vCPUs (AMD EPYC).", "r²SCAN single point (10 atoms, 384 k-points): 27 s on 4 vCPUs (AMD EPYC).", "Together these used 9.0 vCPU-minutes."]}}